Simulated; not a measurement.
{"formula": "CoAl2F9", "space_group": "C2/m", "property": "relaxed structure and formation energy", "method": {"name": "r²SCAN+U (U = 2.3 eV on Co)", "program": "dft", "known_error": "On oxides and halides with a U in our tests, it missed measured formation enthalpies by 0.03 eV per atom and volumes by 1% on average. Its competing phases and elements may have used any of our builds. Put on one zero, their energies agreed within 0.13 meV per atom in nine of ten, but about one magnetic run in fifty ended in another state."}, "notes": ["A learned potential took the relaxation's first steps, and DFT finished it. No distortion of lower symmetry was looked for, except any that an order of spins or orbitals brings, so the crystal may be unstable against one.", "The hull is built from a list of measured and predicted phases of these elements, in the same method. Most of those were relaxed by a learned potential and then loosely by DFT, which in a few left the potential's cell as it was.", "The energies of the metals with a U, and of O₂, F₂ and Cl₂, each have a shift that is fitted to measured formation enthalpies.", "In our tests on fluorides of Cr and Co, the method favoured the metal's higher valence by about 0.2 eV per metal atom, which bears on the energy above the hull.", "A label such as F1 counts that element's sites, in the structure's order.", "The formation energy is relative to Co's fitted energy, fcc Al and F₂'s fitted energy.", "Our list of phases has no other structure of this formula, so none was compared.", "Its gap is called direct or indirect in the zone of the magnetic cell, which is twice as large as the crystal's primitive cell and folds its bands.", "In our tests on five chlorides and bromides, the gap in r²SCAN with a U was up to 1.5 eV too narrow. We have tested no fluoride, whose gap may be several eV too narrow.", "r²SCAN+U can choose the wrong magnetic order, or give one to a crystal that really has none.", "With a U, an order of the d orbitals can distort a crystal far more than it really does."], "caution": "Some of these results are doubtful; see the notes after them.", "values": {"formation_energy_eV_per_atom": -3.266, "energy_above_hull_meV_per_atom": 34, "band_gap_eV": 2.29, "gap_is_direct": true, "least_direct_gap_eV": 2.29, "density_g_per_cm3": 3.18, "volume_Å3_per_atom": 12.34, "magnetic_order": "antiferromagnetic", "kind_of_order_is_decided_in_this_method": true, "net_moment_μB_per_formula_unit": 0.0, "dimensions_of_bonding": 3, "is_polar": false, "nearest_neighbours_Å": {"Al–F": 1.78, "Co–F": 1.89}, "neighbours": {"Co": "6 F (4 at 1.89 and 2 at 1.92 Å) [CoF₆ octahedron]", "Al": "6 F (1 at 1.78, 2 at 1.80 and 3 at 1.81 Å) [AlF₆ octahedron]", "F1": "2 Al at 1.81 Å (180° apart)", "F2": "2 Al at 1.80 Å (180° apart)", "F3": "1 Al at 1.78 Å and 1 Co at 1.92 Å (Al–F–Co 178°)", "F4": "1 Al at 1.81 Å and 1 Co at 1.89 Å (Al–F–Co 178°)"}, "shortest_distances_of_other_pairs_Å": {"Al–Al": 3.61, "Co–Al": 3.69}, "lowest_mixture_of_other_formulas": [{"formula": "AlF3", "space_group": "R-3c", "share_of_atoms": 0.667, "formation_energy_eV_per_atom": -3.886, "structure_is_from": "the Materials Project"}, {"formula": "CoF3", "space_group": "C2/c", "share_of_atoms": 0.333, "formation_energy_eV_per_atom": -2.131}], "energy_above_that_mixture_meV_per_atom": 34}, "structure": {"cell": {"a": 8.994, "b": 5.151, "c": 6.393, "beta": 90.1}, "sites": [["Co", "2a", 0, 0, 0], ["Al", "4i", 0.3335, 0, 0.3411], ["F", "2d", 0, 0.5, 0.5], ["F", "4f", 0.25, 0.25, 0.5], ["F", "4i", 0.1752, 0, 0.1724], ["F", "8j", 0.083, 0.254, 0.822]], "relaxed_in": "r²SCAN+U (U = 2.3 eV on Co)", "before_relaxation": {"source": "a calculated one, made by putting other elements into a structure from the Materials Project or the Crystallography Open Database and relaxing it with the learned potential PET-OMat", "space_group": "P-3m1", "cell": {"a": 5.249, "c": 6.485}, "sites": [["Co", "1a", 0, 0, 0], ["Al", "2d", "1/3", "2/3", 0.3409], ["F", "3f", 0.5, 0, 0.5], ["F", "6i", 0.1712, 0.8288, 0.1766]]}}, "notes_on_the_results": {"notes": ["The crystal's structure is within 0.1 Å of space group P-3m1.", "The crystal's relaxation began in space group P-3m1 with 12 atoms in the primitive cell, and didn't keep that symmetry.", "Through its 6 F, Co shares corners with 6 Al. Through its 6 F, Al shares corners with 3 Co and 3 Al (Al–F–Al 180°).", "Occupations of the d shells' natural orbitals, out of 1 for each spin, with U = 2.3 eV on Co: Co, majority 1.00, 0.99 × 4 and minority 1.00, 0.23, 0.20, 0.12, 0.11.", "The electrons with a U may settle in several states, and this is the lowest that a search found in this cell. The orbitals with a U have less symmetry than the starting structure, and the atoms were free to follow."]}, "run_times": {"relaxation_and_ground_state": ["r²SCAN+U single point (12 atoms, 72 k-points, spin-polarised): 14 s on 4 vCPUs (AMD EPYC).", "r²SCAN+U search for the lowest filling of the orbitals, 3 runs (spin-polarised, light settings): from 15 s (24 atoms, 12 k-points) to 75 s (12 atoms, 18 k-points) on 4 vCPUs (AMD EPYC), summing to 2.5 min.", "r²SCAN+U single point, 18 runs: from 6 s (12 atoms, 60 k-points, light settings) to 21 s (12 atoms, 60 k-points, spin-polarised) on 4 vCPUs (AMD EPYC), summing to 4.0 min.", "r²SCAN+U single point, 4 runs (24 atoms, spin-polarised): from 7 s (40 k-points, light settings) to 19 s (120 k-points) on 16 vCPUs (AMD EPYC), summing to 46 s.", "r²SCAN+U relaxation, 2 runs (12 atoms): 18 s (60 k-points, 8 steps) and 22 s (72 k-points, spin-polarised, 6 steps) on 4 vCPUs (AMD EPYC).", "r²SCAN+U relaxation, 6 runs: from 10 s (12 atoms, 288 k-points, 2 steps) to 27 s (24 atoms, 120 k-points, spin-polarised, 2 steps) on 16 vCPUs, summing to 2.1 min.", "r²SCAN+U single point with band energies, 2 runs (24 atoms, 120 k-points, spin-polarised): 23 s (bands at 31 k-points) and 51 s (bands at 141 k-points) on 16 vCPUs (AMD EPYC).", "Together these used 95 vCPU-minutes."]}}